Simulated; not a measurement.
{"formula": "Au5In4Sn", "space_group": "I4/m", "property": "plasma frequency and Fermi velocity", "method": {"name": "r²SCAN", "program": "The DFT code and BoltzTraP2 26.3.1", "known_error": "In our tests on 28 metals, its plasma frequencies missed the measured ones by 13% in the median and were mostly too high, most of all in the magnets Fe and FeSn, at 1.7 and 2.6 times the measured."}, "notes": ["BoltzTraP2 interpolated the bands from 2547 irreducible k-points. The sums over the Fermi surface are at 300 K, without spin–orbit coupling. The plasma frequency is Drude's, unscreened. All electrons are taken to have one mean free path λ, which isn't calculated. Correlations that make electrons heavier are left out."], "structure": {"cell": {"a": 8.984, "c": 5.685}, "sites": [["Au", "2a", 0, 0, 0], ["Au", "8h", 0.2022, 0.3974, 0], ["In", "8h", 0.0972, 0.6971, 0], ["Sn", "2b", 0, 0, 0.5]], "relaxed_in": "r²SCAN", "starting_structure": "a calculated one from the Alexandria database"}, "values": {"plasma_frequency_eV": 7.63, "rms_fermi_velocity_1e5_m_per_s": 12.0, "resistivity_times_mean_free_path_1e-16_ohm_m2": 10.7, "lowest_plasma_frequency_eV": 7.5, "highest_plasma_frequency_eV": 7.69, "resistivity_times_mean_free_path_along_best_axis_1e-16_ohm_m2": 10.5, "resistivity_times_mean_free_path_along_worst_axis_1e-16_ohm_m2": 11.2}, "ground_state": {"method": "r²SCAN", "program": "dft", "energy_above_hull_meV_per_atom": 63, "magnetic_order": "none"}, "notes_on_the_results": {"notes": ["The plasma frequency is 7.69 eV in the ab plane and 7.50 along c, with a root mean square of 7.63. On their own k-mesh, these sums have 0.36 states per eV and atom at the Fermi level.", "The resistivity times λ is 10.5 × 10⁻¹⁶ Ω m² in the ab plane and 11.2 along c, with a harmonic mean of 10.7."]}, "run_times": {"this_property": ["r²SCAN single point with band energies (10 atoms, 180 k-points, bands at 50 k-points): 18 s on 4 vCPUs (AMD EPYC).", "r²SCAN single point with band energies, 11 runs (10 atoms, 180 k-points): from 12 s (bands at 168 k-points) to 31 s (bands at 320 k-points) on 16 vCPUs (AMD EPYC), summing to 4.1 min.", "BoltzTraP2, band interpolation and Boltzmann transport, 5 runs (10 atoms): from 14 s (8 bands, 50 irreducible k-points) to 46 s (9 bands, 2,547 irreducible k-points) on 4 vCPUs (AMD EPYC), summing to 1.9 min.", "Together these used 74 vCPU-minutes."]}}